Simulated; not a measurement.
{"formula": "YbCN3H3", "space_group": "P6_3/m", "property": "lattice thermal conductivity", "of": {"temperature_K": 600}, "method": {"name": "the phonons' Boltzmann equation by relaxation times, with three-phonon and isotope scattering but none by electrons, and wave-like tunnelling between branches, on forces from r²SCAN", "program": "The DFT code and phono3py 4.13, with our own scripts for the force constants", "known_error": "In our tests near 300 K, some in PBEsol, crystals that were too anharmonic for this method or had imaginary modes came out at 0.3 to 4 times the measured value."}, "notes": ["In r²SCAN the crystal has no gap, or one of under 0.1 eV. Heat that electrons carry, which is most of a good metal's, is left out, and so is their scattering of phonons. In our test, InAs, InSb and black phosphorus, whose calculated gaps are under 0.1 eV, came within 13% of their measured conductivities. Cu, TiC and θ-TaN came within 15% of the lattice's part in published calculations that have that scattering, but W was 4 times as high. Al was about 2 to 3.5 times as high as published even without it. TiN, HfN, TaC and NbC, which were checked for their high values, were 4 to 9 times as high as published lattice parts.", "Hydrogen's zero-point motion is large, and its effect on the force constants is left out.", "The supercells' electrons are smeared by 0.2 eV, which weakens any anomaly that comes from the Fermi surface.", "The values leave out spin–orbit coupling.", "The remaining notes are on the crystal's structure and ground state.", "r²SCAN binds trivalent Yb too weakly, by about 0.6 eV for each Yb atom beyond its usual error, and divalent YbCl₂ by 0.4, in our tests against measurement."], "caution": "Some of these results are doubtful; see the notes after them.", "structure": {"cell": {"a": 5.31, "c": 6.602}, "sites": [["Yb", "2b", 0, 0, 0], ["C", "2c", "1/3", "2/3", 0.25], ["N", "6h", 0.1028, 0.3914, 0.25], ["H", "6h", 0.4895, 0.0793, 0.25]], "relaxed_in": "r²SCAN", "starting_structure": "a measured one from the Crystallography Open Database"}, "values": {"conductivity_W_per_m_K": null}, "ground_state": {"method": "r²SCAN", "program": "dft", "energy_above_hull_meV_per_atom": 69, "magnetic_order": "none"}, "notes_on_the_results": {"notes": ["The conductivity isn't settled, since the fitted force constants give imaginary phonons, among them one of 7i cm⁻¹ at M (in the Brillouin zone of P6_3/m), moving the atoms mostly perpendicular to c, with 84% of its kinetic energy on Yb and 11% on N, which may be the fit's error or a real instability.", "With the imaginary modes simply left out, phono3py gives 1.2 W/(m K) at 600 K, as a mean over directions, with principal values from 1.2 to 1.3. That is by relaxation times and tunnelling, and without four-phonon scattering. It may be far off, and counts as no value. In our test in DFT, five real crystals with modes of up to 110i cm⁻¹ came out at 0.3 to 1.9 times their measured conductivities.", "Its harmonic spectrum, by frozen waves, leaves it unsettled whether any mode is imaginary. The lowest came out at 12i cm⁻¹ at M.", "The remaining notes are on the crystal's structure and ground state.", "r²SCAN puts ytterbium's filled 4f states too high, which often closes a gap. In that functional the crystal's electrons nearly fill whole bands, so the real one may well be a semiconductor.", "Spin–orbit coupling takes the ground state's density of states at the Fermi level from 0.22 to 1.00 per eV per atom. So large a change may come from a sharp peak, and is then unreliable."]}, "run_times": {"this_property": ["Drawing of randomly displaced supercells: 3 s on 4 vCPUs (AMD EPYC).", "r²SCAN single point, 88 runs: from 13 s (48 atoms, 3×3×3 k-mesh) to 42 s (48 atoms, 96 k-points) on 16 vCPUs (AMD EPYC), summing to 34 min.", "phono3py, harmonic phonons, after a fit of force constants to given forces (16 atoms, 567 q-points): 69 s on 16 vCPUs (AMD EPYC).", "phono3py, phonon Boltzmann transport by relaxation times with three-phonon scattering, after a fit of force constants to given forces (16 atoms, 567 q-points): 3.4 min on 16 vCPUs (AMD EPYC).", "Together these used 10 vCPU-hours."]}}